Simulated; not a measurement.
{"formula": "GdB6", "space_group": "Pm-3m", "property": "the elastic constants, and the bulk, shear and Young's moduli", "method": {"name": "small strains, starting from the crystal as relaxed in r²SCAN+D4", "program": "our DFT code", "run_in": "r²SCAN+D4", "as_run": ["Our DFT code strained the relaxed crystal, in r²SCAN+D4."], "in_general": "The cell is strained slightly along each independent direction, its atoms are relaxed, and the elastic constants are read from the stresses, in the ground state's own method and magnetic order. The moduli are Hill's means for a dense polycrystal at 0 K. They say how a perfect crystal gives at first, and nothing of when it yields or breaks. Our DFT code, VASP or ABINIT gives the forces and stresses, and our own scripts fit the constants to them. Outside our DFT code they also relax the atoms, and they correct VASP's stress for its cutoff."}, "notes": ["Our DFT code strained the relaxed crystal, in r²SCAN+D4."], "caution": "Some of these results are doubtful; see the notes after them.", "values": {"bulk_modulus_in_GPa": 182, "shear_modulus_in_GPa": 105, "Young's_modulus_in_GPa": 264}, "structure": {"cell": {"a": 4.088}, "sites": [["Gd", "1a", 0, 0, 0], ["B", "6f", 0.1989, 0.5, 0.5]], "relaxed_in": "r²SCAN+D4", "starting_structure": "a measured one from the Crystallography Open Database"}, "notes_on_the_results": {"notes": ["Elastic constants in GPa (atoms relaxed under strains of about 2%, averaged over magnetic domains): C₁₁ = 498, C₁₂ = 23.8, C₄₄ = 56.2.", "A polycrystal, by Hill's mean: bulk modulus 182 GPa, shear modulus 105 GPa, Young's modulus 264 GPa, Poisson's ratio 0.26. The crystal is so anisotropic that the mean is only a rough guide, since Reuss's and Voigt's bounds put the shear modulus between 80.9 and 129 GPa.", "A scan of these strained cells with the program dftd4 found no sharp step in D4."]}, "run_times": {"this_calculation": ["Our DFT code, r²SCAN+D4 relaxation in a fixed cell for the elastic constants, 5 runs (14 atoms, 2,448 k-points, spin-polarised): from 64 s (3 steps) to 8.8 min (5 steps) on 16 vCPUs, summing to 27 min.", "dftd4, D4 dispersion coefficients under strain (14 atoms): 1 s on 4 vCPUs (AMD EPYC).", "Together these used 7.3 vCPU-hours."]}}